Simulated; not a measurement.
{"material": "amorphous Al₂O₃", "defect": "Ni in place of Al", "method": "These results are calculated by density functional theory, in the hybrid HSE06 unless a key names another functional. The film is modelled by 6 periodic cells, with no surface, which were chosen from 8 for a low energy and a wide gap. First the learned potential PET-MAD-S 1.6 quenched them from the melt at about 60 K/ps, with springs to keep hot anions from pairing. r²SCAN then aged each by keeping whichever of over 100 local disturbances lowered it, and r²SCAN+rVV10 relaxed it to zero stress. Plain r²SCAN then relaxed its atoms once more. Each site is a random Al atom of a cell. The film only relaxes about the defect, and isn't melted or annealed with it, so an impurity that was there during growth may be bonded otherwise. Our plane-wave PAW DFT code relaxed each charge at fixed volume and spin, first in r²SCAN (500 eV) from distorted starts and from the neighbouring charges' structures, and then in HSE06 (450 eV) from the best of those, at the k-point (¼, ¼, ¼), with Γ too for the band edges. Spin–orbit coupling and zero-point motion are left out. Charged cells have Kumagai and Oba's correction, and vertical levels that of Gake et al., both in our own code, with the film's dielectric constants from perturbation theory in r²SCAN, at Γ in one to three of its cells.", "known_error": "In our tests, mostly on vacancies, H and main-group guests in oxides and nitrides, a site's thermodynamic level in HSE06 moved by 0.05 eV in VASP at the same structures (root mean square), by 0.2 in a cell four times as large, and by 0.2 with 60% more starts, which moved a mean of six sites by 0.1. Most hardly moved, and a few by 1 eV or more. Those starts moved HSE06's vertical levels by 0.4 eV, and formation energies in both HSE06 and r²SCAN by 0.2, apart from two sites in Si₃N₄. Where we compared them, HSE06's gaps of such cells lay from about 1.5 eV under measured ones (SiO₂ and AlN) to about 1 over (Nb₂O₅), so whether a level near an edge is in a real film's gap isn't settled.", "check_against_measurements": "In HSE06, eleven vertical levels in amorphous oxides were 0.9 eV from measured absorption, photoemission and detrapping energies (root mean square), which misses our bar of 0.6, though an absorption also has the attraction that these leave out. The error in a change was 1.2 eV, against 2.1 for predicting none. HSE06's thermodynamic levels in two silicate glasses failed against redox potentials in melts: under 80% of pairs were in order, and changes were worse than predicting none. A melt compensates each charge and these cells don't, and the errors follow the defect's charge, by about 1 eV for each unit.", "definitions": "A level is the Fermi level at which two relaxed charges are equal in energy, whatever barrier lies between them. A vertical level keeps the atoms of its first charge, and has no attraction between electron and hole. Each method's edges are its own highest filled and lowest empty levels of the same cell with nothing added. They can be tail states, and they and the film's own traps can lie on the miscoordinated atoms that a fast quench leaves. U is the level at which a charge gains an electron less that at which it loses one. It is given only at sites where every carrier is on or beside the defect, and the spin on the Ni changes in both steps with no bond between anions made or broken, so its mean needn't be the difference of the mean levels. A carrier counts as spread if under about half of it lies in a sphere of 15 atoms' volume. So small a cell can't hold a shallow, hydrogen-like state. A state with no unpaired electron is spin-restricted. Each method has its own state of each charge, which is the lowest that it found, except that one with a spread carrier has to be 0.7 eV lower to count, and one with a carrier trapped elsewhere 0.5 eV. Charges that weren't tried can be lower, as the film itself can trap further carriers. A bond is any contact within 0.45 Å of the covalent radii's sum that no third atom bridges at over 80°. Formation energies have the Fermi level at the method's own valence edge, and exchange atoms with fcc Ni and fcc Al. They leave out what the glass itself gained, where undoing the defect shows a gain. If the Ni held all the change, its formal valence would be the charge plus 3. An atom's spin or share is that in its Voronoi cell.", "charges_tried": ["+1", "0", "−1", "−2"], "site": "4 of 6", "place_angstrom": [2.83, 1.24, 3.98], "bonds_of_the_Al_that_was_there_in_r2scan": "O at 1.77, O at 1.77, O at 1.80, O at 1.81 Å", "the_host_cells_atoms_by_number_of_bonds_in_r2scan": {"Al": {"4": 21, "5": 19, "6": 4}, "O": {"2": 3, "3": 55, "4": 8}}, "structure_before_relaxing_made_from_the_r2scan_host": {"lattice_angstrom": [[10.424, -0.027, -0.093], [-0.027, 10.313, 0.183], [-0.093, 0.183, 10.787]], "positions_angstrom": {"Al1": [9.85, 7.89, 7.23], "Al2": [8.38, 10.27, 3.46], "Al3": [8.18, 6.14, 5.24], "Al4": [0.93, 5.05, 7.98], "Al5": [5.69, 5.9, 3.45], "Al6": [1.79, 2.8, 6.66], "Al7": [2.08, 7.62, 9.2], "Al8": [0.08, 8.21, 1.06], "Al9": [9.79, 3.28, 1.02], "Al10": [8.71, 2.98, 4.95], "Al11": [10.12, 2.55, 9.22], "Al12": [8.47, 6.77, 2.45], "Al13": [10.08, 0.54, 0.66], "Al14": [3.24, 4.98, 10.33], "Al15": [7.33, 9.26, 1.21], "Al16": [2.07, 2.69, 1.3], "Al17": [3.7, 8.1, 3.71], "Al18": [0.57, 10.31, 8.27], "Al19": [4.55, 8.71, 7.82], "Al20": [1.11, 3.77, 4.0], "Al21": [7.0, 4.53, 1.14], "Al22": [7.27, 2.22, 7.83], "Al23": [0.56, 6.94, 4.16], "Al24": [3.09, 0.66, 7.78], "Al25": [1.94, 8.87, 6.0], "Al26": [5.42, 0.74, 9.89], "Al27": [2.8, 9.81, 0.2], "Al28": [8.32, 0.25, 6.35], "Al29": [4.83, 7.76, 10.85], "Al30": [5.78, 5.76, 9.36], "Al31": [1.36, 9.85, 2.83], "Al32": [8.49, 5.01, 8.98], "Al33": [4.83, 2.98, 2.82], "Al34": [5.96, 4.3, 5.68], "Al35": [7.58, 2.14, 2.01], "Al36": [8.29, 9.9, 9.42], "Al37": [4.92, 10.07, 2.38], "Al38": [0.58, 5.84, 0.12], "Al39": [6.44, 8.54, 5.09], "Al40": [7.16, 7.53, 7.83], "Al41": [3.32, 6.19, 6.44], "Al42": [2.79, 5.4, 2.52], "Al43": [4.75, 3.17, 8.2], "O44": [5.56, 4.17, 3.92], "O45": [1.97, 10.01, 4.57], "O46": [4.52, 1.31, 3.33], "O47": [7.72, 4.46, 5.35], "O48": [6.88, 5.97, 2.14], "O49": [10.33, 3.52, 5.09], "O50": [4.58, 10.24, 8.76], "O51": [5.96, 8.41, 6.79], "O52": [3.22, 9.2, 2.4], "O53": [8.24, 1.85, 3.64], "O54": [3.39, 2.39, 7.51], "O55": [9.81, 0.73, 9.14], "O56": [4.82, 5.53, 5.99], "O57": [9.09, 9.28, 0.43], "O58": [5.7, 8.5, 1.32], "O59": [8.51, 8.28, 8.72], "O60": [3.24, 8.37, 10.4], "O61": [0.69, 3.5, 2.28], "O62": [7.19, 5.14, 10.3], "O63": [3.4, 7.29, 7.88], "O64": [0.7, 7.7, 10.39], "O65": [2.95, 3.34, 10.73], "O66": [8.33, 1.98, 6.3], "O67": [3.35, 9.64, 6.79], "O68": [8.52, 3.22, 8.68], "O69": [0.81, 8.07, 2.81], "O70": [9.85, 5.92, 7.98], "O71": [3.28, 3.71, 2.51], "O72": [7.43, 0.41, 7.87], "O73": [9.67, 6.57, 1.18], "O74": [8.33, 7.39, 6.39], "O75": [7.07, 5.76, 8.03], "O76": [0.75, 3.31, 8.11], "O77": [4.43, 4.73, 8.86], "O78": [4.77, 5.8, 0.14], "O79": [2.07, 4.93, 6.65], "O80": [6.86, 10.19, 10.44], "O81": [9.73, 9.74, 6.96], "O82": [2.08, 0.24, 9.22], "O83": [9.32, 6.28, 3.92], "O84": [8.41, 3.87, 1.92], "O85": [2.13, 5.55, 0.95], "O86": [8.74, 1.76, 0.73], "O87": [8.11, 8.49, 2.66], "O88": [1.13, 9.77, 0.95], "O89": [5.97, 3.09, 6.9], "O90": [7.7, 9.79, 5.05], "O91": [1.84, 5.76, 9.33], "O92": [1.09, 8.53, 7.98], "O93": [2.3, 2.68, 4.87], "O94": [6.9, 0.36, 2.12], "O95": [0.58, 2.12, 0.19], "O96": [2.08, 1.26, 2.37], "O97": [9.89, 4.59, 10.34], "O98": [0.5, 7.74, 5.73], "O99": [5.18, 9.02, 3.98], "O100": [2.96, 7.53, 5.2], "O101": [1.43, 1.04, 6.93], "O102": [5.89, 2.27, 9.2], "O103": [5.72, 7.63, 9.23], "O104": [1.58, 5.5, 3.81], "O105": [10.02, 0.15, 2.51], "O106": [4.37, 0.39, 0.47], "O107": [6.69, 6.85, 4.54], "O108": [6.06, 3.04, 1.57], "O109": [4.11, 6.49, 2.99], "Ni110": [2.83, 1.24, 3.98]}}, "gap_in_hse06_ev": 5.44, "gap_in_r2scan_ev": 4.34, "levels": [{"charges": "+1/0", "above_valence_edge_in_hse06_ev": 0.17, "below_conduction_edge_in_hse06_ev": 5.27, "above_valence_edge_in_r2scan_ev": -0.16, "notes_on_hse06": ["Here the spin changes on the atoms beside the Ni, and hardly on the Ni itself."]}, {"charges": "0/−1", "above_valence_edge_in_hse06_ev": 1.38, "below_conduction_edge_in_hse06_ev": 4.06, "above_valence_edge_in_r2scan_ev": 0.97}, {"charges": "−1/−2", "above_valence_edge_in_hse06_ev": 5.01, "below_conduction_edge_in_hse06_ev": 0.42, "above_valence_edge_in_r2scan_ev": 4.11}], "vertical_levels": [{"from_charge": "+1", "to_charge": "0", "above_valence_edge_in_hse06_ev": 1.56, "below_conduction_edge_in_hse06_ev": 3.87}, {"from_charge": "0", "to_charge": "−1", "above_valence_edge_in_hse06_ev": 2.81, "below_conduction_edge_in_hse06_ev": 2.63}, {"from_charge": "−1", "to_charge": "0", "above_valence_edge_in_hse06_ev": 0.0, "below_conduction_edge_in_hse06_ev": 5.44, "notes_on_hse06": ["Here it lies within the valence band."]}, {"from_charge": "−1", "to_charge": "−2", "above_valence_edge_in_hse06_ev": 6.47, "below_conduction_edge_in_hse06_ev": -1.03, "notes_on_hse06": ["Here it lies within the conduction band."]}, {"from_charge": "−2", "to_charge": "−1", "above_valence_edge_in_hse06_ev": 3.19, "below_conduction_edge_in_hse06_ev": 2.25}], "u_by_charge_in_hse06_ev": {"−1": 3.64}, "states_in_hse06": [{"charge": "+1", "unpaired_electrons": 4, "carriers": "on or beside the defect", "lowest_of_the_charges_tried_at_fermi_levels": "below 0.17 eV", "formation_energy_in_r2scan_ev": 6.29, "correction_included_in_hse06_ev": 0.28, "bonds_of_the_added_Ni": "O at 1.80, O at 1.82, O at 1.92, O at 1.98 Å", "atoms_with_most_spin": [{"atom": "Ni110", "spin": 2.1}, {"atom": "O96", "spin": 0.92, "from_the_added_atom_angstrom": 2.0, "bonds": "Al at 1.93, Ni at 1.98, Al at 2.00 Å"}, {"atom": "O93", "spin": 0.28, "from_the_added_atom_angstrom": 1.8, "bonds": "Ni at 1.80, Al at 1.83, Al at 1.89 Å"}, {"atom": "O45", "spin": 0.27, "from_the_added_atom_angstrom": 1.8, "bonds": "Ni at 1.82, Al at 1.84, Al at 1.87 Å"}], "other_minima": [{"uncorrected_energy_over_this_in_hse06_ev": -0.36, "unpaired_electrons": 4, "carriers": "some trapped elsewhere in the film"}, {"uncorrected_energy_over_this_in_hse06_ev": -0.17, "unpaired_electrons": 2, "carriers": "some trapped elsewhere in the film"}, {"uncorrected_energy_over_this_in_hse06_ev": 0.76, "unpaired_electrons": 0}], "unpaired_electrons_tried_in_either_method": [0, 2, 4], "starts": {"HSE06": 5, "r²SCAN": 21}, "largest_force_ev_per_angstrom": 0.035, "relaxed_positions_of_atoms_that_moved_over_0.15_angstrom": {"O45": [1.8, 9.97, 4.63], "O61": [0.73, 3.34, 2.34], "Ni110": [2.87, 1.14, 4.24]}}, {"charge": "0", "unpaired_electrons": 3, "carriers": "on or beside the defect", "lowest_of_the_charges_tried_at_fermi_levels": "above 0.17 eV and below 1.38 eV", "formation_energy_in_r2scan_ev": 6.14, "bonds_of_the_added_Ni": "O at 1.83, O at 1.86, O at 1.87, O at 1.90 Å", "atoms_with_most_spin": [{"atom": "Ni110", "spin": 2.11}, {"atom": "O96", "spin": 0.23, "from_the_added_atom_angstrom": 1.9, "bonds": "Al at 1.79, Al at 1.87, Ni at 1.87 Å"}, {"atom": "O93", "spin": 0.21, "from_the_added_atom_angstrom": 1.8, "bonds": "Ni at 1.83, Al at 1.83, Al at 1.85 Å"}, {"atom": "O45", "spin": 0.21, "from_the_added_atom_angstrom": 1.9, "bonds": "Al at 1.83, Al at 1.84, Ni at 1.86 Å"}], "other_minima": [{"uncorrected_energy_over_this_in_hse06_ev": 0.6, "unpaired_electrons": 1}], "unpaired_electrons_tried_in_either_method": [1, 3], "starts": {"HSE06": 3, "r²SCAN": 16}, "largest_force_ev_per_angstrom": 0.047}, {"charge": "−1", "unpaired_electrons": 2, "carriers": "on or beside the defect", "lowest_of_the_charges_tried_at_fermi_levels": "above 1.38 eV and below 5.01 eV", "formation_energy_in_r2scan_ev": 7.11, "correction_included_in_hse06_ev": 0.15, "bonds_of_the_added_Ni": "O at 1.92, O at 1.97, O at 1.99, O at 2.04 Å", "atoms_with_most_spin": [{"atom": "Ni110", "spin": 1.77}], "unpaired_electrons_tried_in_either_method": [0, 2], "starts": {"HSE06": 1, "r²SCAN": 12}, "largest_force_ev_per_angstrom": 0.027, "relaxed_positions_of_atoms_that_moved_over_0.15_angstrom": {"Al17": [3.51, 8.27, 3.78], "Al25": [1.99, 8.69, 6.06], "O45": [2.17, 9.59, 4.47], "O46": [4.63, 1.33, 3.21], "O49": [10.23, 3.63, 5.0], "O52": [3.23, 9.21, 2.23], "O56": [4.85, 5.44, 6.17], "O93": [2.29, 2.85, 4.96], "O100": [3.05, 7.4, 5.3], "Ni110": [2.9, 1.2, 4.18]}}, {"charge": "−2", "unpaired_electrons": 1, "carriers": "on or beside the defect", "lowest_of_the_charges_tried_at_fermi_levels": "above 5.01 eV", "formation_energy_in_r2scan_ev": 11.22, "correction_included_in_hse06_ev": 0.8, "bonds_of_the_added_Ni": "O at 1.90, O at 1.94, O at 2.06 Å", "atoms_with_most_spin": [{"atom": "Ni110", "spin": 0.96}], "unpaired_electrons_tried_in_either_method": [1, 3], "starts": {"HSE06": 1, "r²SCAN": 11}, "largest_force_ev_per_angstrom": 0.034, "relaxed_positions_of_atoms_that_moved_over_0.15_angstrom": {"Al5": [5.59, 6.02, 3.4], "Al17": [3.48, 8.3, 3.82], "Al25": [1.98, 8.66, 6.05], "Al41": [3.36, 6.11, 6.57], "O44": [5.45, 4.27, 3.89], "O45": [2.12, 9.46, 4.46], "O46": [4.82, 1.29, 3.09], "O49": [10.09, 3.82, 4.93], "O52": [3.24, 9.2, 2.22], "O56": [4.84, 5.39, 6.24], "O93": [2.08, 2.85, 5.01], "O100": [3.09, 7.37, 5.35], "O109": [4.01, 6.63, 3.01], "Ni110": [3.19, 1.62, 4.08]}}]}